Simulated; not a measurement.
{"formula": "RbPuSnI6", "space_group": "P312", "property": "relaxed structure and formation energy", "method": {"name": "r²SCAN+rVV10", "program": "dft", "known_error": "On compounds of Pa to Cm in our tests, with or without rVV10, it missed over 50 measured formation enthalpies by 0.07 to 0.08 eV per atom and 147 volumes by 2.2% on average."}, "notes": ["A learned potential took the relaxation's first steps, and DFT finished it. No distortion of lower symmetry was looked for, except any that an order of spins or orbitals brings, so the crystal may be unstable against one.", "The values with spin–orbit coupling rest on a further run, with no atom moved and the spins started along c. All the others leave it out. With Pa to Cm we haven't tested the coupling's effect on the formation energy against measurement, and it can differ much between functionals and between programs.", "The hull is built from a list of measured and predicted phases of these elements, in the same method. Most of those were relaxed by a learned potential and then loosely by DFT, which in a few left the potential's cell as it was.", "In our tests the cohesive energies of Th to Cm missed by up to 1 eV per atom.", "The density takes Pu's mass number as 244.", "Our list of phases has no other structure of this formula, so none was compared.", "A partly filled 5f shell has several states in r²SCAN, and a calculation can end in one that is up to 0.1 eV per atom above the lowest, with another gap and another ranking of the magnetic orders.", "The moments on plutonium are the spins alone, without the orbital moment, which opposes the spin and is usually as large or larger. The real moments on plutonium, and their order, may be quite different, or they may vanish. With five 5f electrons plutonium's real moment is about 1 μB at most, and with six it is zero, so a larger spin here doesn't mean a larger real moment.", "Plutonium has no stable isotope, so this crystal is radioactive.", "With spin–orbit coupling a gap in r²SCAN+rVV10 is usually too narrow, so it needn't be nearer the real one than the gap without.", "r²SCAN+rVV10 can choose the wrong magnetic order, or give one to a crystal that really has none."], "caution": "Some of these results are doubtful; see the notes after them.", "values": {"formation_energy_eV_per_atom": -1.169, "energy_above_hull_meV_per_atom": 36, "cohesive_energy_eV_per_atom": 3.03, "band_gap_eV": 1.05, "gap_is_direct": true, "least_direct_gap_eV": 1.05, "density_g_per_cm3": 4.71, "volume_Å3_per_atom": 47.37, "magnetic_order": "ferromagnetic", "kind_of_order_is_decided_in_this_method": false, "net_moment_μB_per_formula_unit": 5.0, "formation_energy_with_spin_orbit_eV_per_atom": -1.14, "band_gap_with_spin_orbit_eV": 0.89, "dimensions_of_bonding": 3, "is_polar": false, "nearest_neighbours_Å": {"Pu–I": 3.1, "Sn–I": 3.16, "Rb–I": 3.59}, "neighbours": {"Rb": "6 I at 3.59 Å [RbI₆ octahedron, angles 86 to 93°]", "Pu": "6 I at 3.10 Å [PuI₆ octahedron, angles 85 to 98°]", "Sn": "6 I at 3.16 Å [SnI₆ octahedron, angles 83 to 98°]", "I": "1 Pu at 3.10 Å, 1 Sn at 3.16 Å and 1 Rb at 3.59 Å"}, "lowest_mixture_of_other_formulas": [{"formula": "Rb2PuI5", "space_group": "Pnma", "share_of_atoms": 0.444, "formation_energy_eV_per_atom": -1.611, "structure_is_by_analogy": true}, {"formula": "SnI2", "space_group": "P3m1", "share_of_atoms": 0.333, "formation_energy_eV_per_atom": -0.523, "structure_is_by_analogy": true}, {"formula": "PuI3", "space_group": "Cmcm", "share_of_atoms": 0.222, "formation_energy_eV_per_atom": -1.414, "structure_is_from": "the Materials Project"}], "energy_above_that_mixture_meV_per_atom": 36}, "structure": {"cell": {"a": 8.08, "c": 7.541}, "sites": [["Rb", "1a", 0, 0, 0], ["Pu", "1d", "1/3", "2/3", 0.5], ["Sn", "1f", "2/3", "1/3", 0.5], ["I", "6l", 0.0058, 0.3753, 0.259]], "relaxed_in": "r²SCAN+rVV10", "before_relaxation": {"source": "a calculated one from the Alexandria database", "space_group": "P312", "cell": {"a": 8.143, "c": 8.071}, "sites": [["Rb", "1a", 0, 0, 0], ["Pu", "1d", "1/3", "2/3", 0.5], ["Sn", "1f", "2/3", "1/3", 0.5], ["I", "6l", 0.0083, 0.3763, 0.2732]]}}, "notes_on_the_results": {"notes": ["Through its 6 I, Pu shares edges with 3 Sn. Through its 6 I, Sn shares edges with 3 Pu. That count leaves out Rb.", "The formation energy is relative to bcc Rb, distorted δ-Pu (not its usual form, antiferromagnetic in r²SCAN+rVV10, unlike the real metal), grey Sn and solid I₂.", "The magnetic order is undecided, since the lowest states are too close to rank with confidence.", "A distortion to a lower symmetry strains the crystal by up to 0.5% and shifts atoms by up to 0.03 Å, which is averaged out in the structure that is given.", "The band gap is direct, at a point near k = (0.57, −0.29, 0.19). Both edges of the gap belong to the majority spin. The valence bands are as high at M, to within 0.01 eV. The conduction bands are as low at A, to within 0.01 eV. r²SCAN puts the filled 5f levels of plutonium too high and the empty ones too low, so the real gap may be much wider than r²SCAN's, as it was by 1.5 to 2 eV in our tests of three dioxides. Here k is in the reciprocal axes of the conventional cell."]}, "run_times": {"relaxation_and_ground_state": ["The learned potential PET-OMat, first guess at the structure, which DFT may not use (9 atoms): 10 s on 4 vCPUs (AMD EPYC).", "r²SCAN+rVV10 single point, 2 runs (9 atoms, spin-polarised): 65 s (4×4×4 k-mesh, light settings) and 2.1 min (3×3×3 k-mesh) on 4 vCPUs (Intel Xeon).", "r²SCAN+rVV10 single point, 6 runs (spin-polarised): from 21 s to 7.4 min (both of those: 18 atoms, 32 k-points, light settings) on 16 vCPUs, summing to 15 min.", "r²SCAN+rVV10 relaxation, 5 runs (spin-polarised): from 75 s (9 atoms, 5×5×5 k-mesh, 2 steps) to 15 min (18 atoms, 48 k-points, 2 steps) on 16 vCPUs (Intel Xeon), summing to 45 min.", "r²SCAN+rVV10 single point with band energies, 3 runs (9 atoms, spin-polarised): from 90 s (90 k-points, bands at 18 k-points) to 5.2 min (90 k-points, bands at 69 k-points) on 16 vCPUs, summing to 8.6 min.", "r²SCAN+rVV10+SOC single point with band energies, 2 runs (9 atoms, 16 k-points): 8.5 min (bands at 17 k-points) and 28 min (with a search for the band edges over many further k-points) on 16 vCPUs (Intel Xeon).", "Together these used 28 vCPU-hours."]}}